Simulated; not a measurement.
{"formula": "BaCrPdAs2", "space_group": "I-4m2", "property": "magnetocrystalline anisotropy and orbital moments", "method": {"name": "r²SCAN with spin–orbit coupling, in the projected form, by second variation, summed by tetrahedra", "program": "dft", "known_error": "On 20 ferromagnetic metals in our tests, given their measured structures and orders, it had the measured easy direction for 16 and the anisotropy constant within a factor of two for 10, but another order can reverse its sign. r²SCAN has no unique form for spins that can tilt. On 60 random magnets with small cells, in the DFT code but with smearing, older PAW data and coarser k-meshes, the spin–orbit part in its multicollinear form, which we trust less, differed from the projected form's by a median of 21%, and had the other sign for 6. In the projected form, second variation came within 10% of self-consistent runs for 56 of the 58 of those that had both."}, "notes": ["The anisotropy is for 0 K, and includes the dipolar energy. We haven't tested the orbital moments against measurements.", "The remaining notes are on the crystal's structure and ground state.", "r²SCAN can give a metal moments that are too large, or that the real one lacks, and can choose the wrong order."], "caution": "The crystal's structure or ground state is in some doubt; see the notes after the results.", "values": {"anisotropy_constant_MJ_per_m3": 0.69, "anisotropy_energy_meV_per_magnetic_atom": 0.49, "easy_axis": "c", "direction_is_clear_of_the_k_point_error": true, "orbital_moments_μB": {"spins along c": {"Cr": -0.033, "Pd": 0.034, "As": 0.0}, "spins along a": {"Cr": -0.009, "Pd": 0.028, "As": 0.004}}}, "structure": {"cell": {"a": 4.174, "c": 12.932}, "sites": [["Ba", "2a", 0, 0, 0], ["Cr", "2c", 0, 0.5, 0.25], ["Pd", "2d", 0, 0.5, 0.75], ["As", "4e", 0, 0, 0.3582]], "relaxed_in": "r²SCAN", "starting_structure": "a calculated one, made by putting other elements into a structure from the Materials Project or the Crystallography Open Database and relaxing it with the learned potential PET-OMat"}, "ground_state": {"method": "r²SCAN", "program": "dft", "energy_above_hull_meV_per_atom": 0, "magnetic_order": "antiferromagnetic"}, "notes_on_the_results": {"notes": ["In the calculated order, spins are parallel out to 5.90 Å, and opposed in all of the Cr–Cr pairs at 7.11 Å and in none at 8.35 Å. The real crystal's pattern can be another.", "Spin–orbit coupling is added to the collinear state by second variation. In r²SCAN the spin moments within atomic spheres are Cr ±3.03, Pd ±0.22, As ±0.18 μB.", "The easy axis is c. Spins at right angles to it, along a, cost 0.49 meV per magnetic atom more, so K = 0.69 MJ/m³, to within about 0.06 from the k-points and how they are summed.", "In meV per magnetic atom, the energy along a less that along c is made of +0.46 from spin–orbit coupling in second variation with smearing, +0.06 from removing the smearing and −0.03 from the dipolar fields between the atoms (without a sample's shape). Half the change in each element's spin–orbit energy is Ba +0.13, Cr +0.38, Pd +0.08, As −0.16. That splits what two elements cause together equally between them, and would add up to the first part if second order were exact.", "Orbital moments are means over a site's atoms, projected on orthogonalised (Löwdin) atomic orbitals, in second variation, and positive where parallel to the atom's spin.", "The dipolar part is summed over the spin density of the run without spin–orbit coupling. It leaves out each atom's field on itself, taking an atom to be all the points that lie nearest to it.", "In its projected form, r²SCAN sees the spin density only along the direction that is being tested, so a tilt of the spins away from that direction has no exchange field.", "The finest k-mesh has 1,944 points. The directions' energies are summed on it by tetrahedra, which have no smearing but converge more slowly with the k-mesh. The density, the spin and orbital moments and the elements' shares have a Gaussian smearing of 0.1 eV. The PAW data and the cutoff, of 528 eV, are the defaults of the DFT code.", "The remaining notes are on the crystal's structure and ground state.", "Against the structure on which the magnetic orders were first compared, the lowest one's relaxation strains the crystal by up to 2.7%."]}, "run_times": {"this_property": ["r²SCAN single point (10 atoms, 243 k-points, spin-polarised): 38 s on 4 vCPUs (Intel Xeon).", "NumPy and SciPy, dipolar sum over the spin density: 8 s on 4 vCPUs (Intel Xeon).", "r²SCAN single point with force-theorem magnetic anisotropy, continued from the converged state (10 atoms, 243 k-points, 1,944-point k-mesh for the non-self-consistent bands, spin-polarised): 7.2 min on 4 vCPUs (Intel Xeon).", "Together these used 32 vCPU-minutes."]}}